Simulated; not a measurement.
{"formula": "V2O5", "space_group": "Pmmn", "property": "point defect", "of": {"defect": "O vacancy", "site": ["O", "4e", 0.25, 0.1032, 0.4852]}, "method": {"name": "r²SCAN+rVV10 supercell at one k-point, searched from several starting structures in PBEsol, corrected for its size, and set against HSE06's band edges", "program": "VASP 6.6.1, with our DFT code for the band edges and the permittivity, and pydefect 0.10.1 for the correction", "known_error": "Seven anion vacancies' levels were 0.6 eV from measured ones on average; formation energies were 0.5 eV off for Schottky and Frenkel pairs, nearly all in halides, and a like calculation of neutral oxygen vacancies was 0.8 eV off."}, "notes": ["Only the nearest neighbours are listed, so longer bonds may be left out. In such a compound of V, HSE06's gap may be too wide as well as too narrow, and the levels' depths err with it. The edges' error also passes into the formation energies of charged states, and of those with a shallow or localised carrier.", "The remaining notes are on the crystal's structure and ground state.", "A real form can lie above another if it is made at high pressure or temperature. DFT can also misrank two forms, as r²SCAN puts rutile above anatase, and hcp Co above bcc.", "In our tests on thirteen oxides of pentavalent V, the gap in r²SCAN was from 13% narrower than the measured one to 30% wider, and more often wider."], "caution": "Some of these results are doubtful; see the notes after them.", "structure": {"origin_choice": 2, "cell": {"a": 3.535, "b": 11.563, "c": 4.222}, "sites": [["V", "4e", 0.25, 0.1018, 0.1119], ["O", "2a", 0.25, 0.25, 0.0065], ["O", "4e", 0.25, 0.1032, 0.4852], ["O", "4e", 0.25, 0.5687, 0.9962]], "relaxed_in": "r²SCAN+rVV10", "starting_structure": "a measured one from the Crystallography Open Database"}, "values": {"host_band_gap_eV": 3.26, "stable_charges": [2, 1, 0], "further_charges_may_be_stable": true, "transition_levels": [{"charges": "+2/+1", "above_valence_band_eV": 2.47, "below_conduction_band_eV": 0.79, "kind": "electron localised at the defect"}, {"charges": "+1/0", "above_valence_band_eV": null, "below_conduction_band_eV": null}], "formation_energy_with_fermi_level_at_valence_band_top_eV": {"+2": -3.97, "+1": -1.5, "0": null}, "formation_energy_with_fermi_level_in_mid_gap_eV": -0.71, "growth_for_these_energies": {"favours_the_defect": "most", "chemical_potentials_from_elements_at_0_K_eV": {"O": -1.1}, "in_equilibrium_with": ["solid V₃O₇ from the Materials Project"]}, "unpaired_electrons": {"+2": 0, "+1": 1}, "capture_of_a_carrier": {"charge_before": 1, "captures": "hole", "zero_phonon_line_eV": 2.47, "relaxation_energy_eV": 0.62, "mean_phonon_energy_meV": 97, "huang_rhys_factor": 6.4, "classical_barrier_to_nonradiative_capture_eV": 1.4, "emission_peak_if_radiative_eV": 1.86, "emission_width_at_300_K_eV": 0.59}}, "ground_state": {"method": "r²SCAN+rVV10", "program": "our DFT code", "energy_above_hull_meV_per_atom": 13, "magnetic_order": "none"}, "notes_on_the_results": {"notes": ["Charges from +2 to 0 were calculated, in a supercell of 112 atoms whose images lie 11.0 Å apart. There, at one mean-value k-point, away from Γ, VASP relaxed six defect structures with PBEsol, and then, with r²SCAN+rVV10, the best at each charge that the defect held. A relaxation stops, often at its first step in the second functional, once it is predicted to gain under 4 meV more in the first or 8 meV in the second, and that gain is counted. One that runs out of steps may have up to 50 meV left. The size correction (after Kumagai and Oba) uses a static permittivity of 5 to 27 by axis. Of three sites it is on the one that is lowest at a charge of +2, by 2.15 and 2.21 eV in PBEsol. Its other charges were started only there, and on another site its levels may differ.", "Aligned by the mean electrostatic potential, HSE06's valence-band top lies 0.66 eV below r²SCAN+rVV10's, and its conduction-band bottom 0.59 eV above r²SCAN+rVV10's, whose gap is 2.01 eV with the supercell's settings. Unless it is said below, a deep level stays put while those edges move, so its depth changes by that edge's shift.", "At the level (+2/+1) the electron is localised on a single V (one with 6 O neighbours). Its energy is taken from the orbital that it fills, in the distorted cell with that orbital empty, since r²SCAN would spread it out, and moves with the conduction-band bottom from r²SCAN to HSE06. The level (+1/0) isn't given: a further electron may well be held like the one before it, but this method can't show how deeply. It isn't known whether the defect can turn negative.", "At a charge of +2, one V atom nearby moves 1.0 Å away from the site, and then has 5 O at 1.71 to 1.99 Å. At a charge of +1 the defect has the localised electron. 67% of its orbital is on one V, with 7% on another V nearby. The first V's 6 bonds to O, of 1.69 to 2.18 Å, change by between −0.04 and +0.07 Å.", "At a charge of +1 the defect can capture a hole from the valence-band top, which frees 2.47 eV. The atoms then move, by 1.2 amu^½ Å in mass-weighted distance, and give 0.62 eV to phonons, so the emission peaks at 1.86 eV. Of that relaxation, 0.33 eV is the correction for the cell's size, mostly for the ions' polarisation beyond it. The motion and its forces are only those within the cell. By the forces that set off that motion, the phonons' mean energy is 97 meV, and so the Huang–Rhys factor is 6.4. That makes the band 0.58 eV wide at half its height in the cold, and 0.59 eV at 300 K. The two states' parabolas cross 1.4 eV up, which is the classical barrier to capture without light. Any error in HSE06's gap passes into these energies. Stiff modes rule the phonons' mean energy, so the Huang–Rhys factor is a lower bound. The hole is taken from its band's edge, though by this method it first traps itself in this crystal, by 0.38 eV, which would lower the zero-phonon line by as much. In our tests in GaN, this method's emission peaks were 0.15 to 0.9 eV too low.", "These numbers aren't settled, and are only for information. With the Fermi level at the valence-band top, the formation energy came out at 1.61 eV or less at a charge of 0. A bound isn't a run's energy, but that of the next charge with a weakly bound carrier added.", "O₂ is taken as no richer than at 1000 K and 1 bar, and all else is at 0 K. With the Fermi level less than 1.99 eV above the valence-band top its energy is below zero, so it would form until it had pushed the Fermi level back.", "The remaining notes are on the crystal's structure and ground state.", "The crystal's relaxation began in space group Pmn2_1 with 14 atoms in the primitive cell, and ended within 0.03 Å of the higher symmetry of space group Pmmn.", "The crystal lies 13 meV per atom above another structure of this formula, one from our own calculations in space group P4/n."]}, "run_times": {"this_property": ["Our DFT code, r²SCAN single point, 2 runs (14 atoms): 6 s (48 k-points) and 9 s (224 k-points) on 4 vCPUs (AMD EPYC).", "Our DFT code, r²SCAN single point with band energies (14 atoms, 48 k-points, bands at 97 k-points): 7 s on 16 vCPUs (AMD EPYC).", "Our DFT code, r²SCAN single point with band energies, 3 runs (14 atoms): from 8 s (48 k-points, bands at 31 k-points) to 9 s (120 k-points, bands at 4 k-points) on 4 vCPUs (AMD EPYC), summing to 25 s.", "Our DFT code, HSE06 single point with band energies (14 atoms, 64 k-points, bands at 3 k-points): 49 s on 16 vCPUs (AMD EPYC).", "Our DFT code, r²SCAN DFPT Γ-point phonons, permittivity and Born charges with their ground state (14 atoms, 100 k-points, further k-points of its own for the field's response): 31 s on 16 vCPUs (AMD EPYC).", "pydefect, finite-size charge corrections, 12 runs: 2 to 6 s each on 4 vCPUs, summing to 36 s.", "Its runs, timed or not, include those on the perfect crystal, and any on an element, but not those behind its hull of competing phases."]}}